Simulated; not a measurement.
{"formula": "La3Rh8Sn", "space_group": "R3m", "property": "relaxed structure and formation energy", "method": {"name": "r²SCAN", "program": "dft", "known_error": "On alloys and other crystals with few anions or none in our tests, it missed measured formation enthalpies by 0.05 eV per atom and volumes by 1.5% on average. Its competing phases and elements may have used any of our builds. Put on one zero, their energies agreed within 0.13 meV per atom in nine of ten, but about one magnetic run in fifty ended in another state."}, "notes": ["A learned potential took the relaxation's first steps, and DFT finished it. No distortion of lower symmetry was looked for, except any that an order of spins or orbitals brings, so the crystal may be unstable against one.", "The values with spin–orbit coupling rest on a further run, with no atom moved. All the others leave it out.", "The hull is built from a list of measured and predicted phases of these elements, in the same method. Most of those were relaxed by a learned potential and then loosely by DFT, which in a few left the potential's cell as it was.", "In our tests the cohesive energies of 22 transition metals missed by 0.4 eV per atom on average, and a compound carries its elements' errors in proportion.", "The states at the Fermi level are averaged over about 0.1 eV.", "A label such as La1 counts that element's sites, in the structure's order.", "The formation energy is relative to double hcp La, fcc Rh and grey Sn.", "Our list of phases has no other structure of this formula, so none was compared.", "r²SCAN puts grey tin, the reference for Sn, about 0.1 eV per atom too far below white tin, the metal (against the real difference in Mehl et al., arXiv:2010.07168). So a metal's formation energy can be about 0.1 eV too high for each Sn atom, as our fit to measured intermetallics also finds, with a wide scatter. That changes its energy above the hull only where elemental Sn is a competing phase."], "values": {"formation_energy_eV_per_atom": -0.578, "energy_above_hull_meV_per_atom": 71, "cohesive_energy_eV_per_atom": 5.46, "band_gap_eV": 0.0, "states_at_fermi_level_per_eV_per_atom": 0.71, "unenhanced_sommerfeld_coefficient_mJ_per_K2_per_mol_of_atoms": 1.68, "density_g_per_cm3": 10.26, "volume_Å3_per_atom": 18.32, "magnetic_order": "none", "formation_energy_with_spin_orbit_eV_per_atom": -0.577, "band_gap_with_spin_orbit_eV": 0.0, "states_at_fermi_level_with_spin_orbit_per_eV_per_atom": 0.72, "dimensions_of_bonding": 3, "is_polar": true, "nearest_neighbours_Å": {"Rh–Rh": 2.64, "Rh–Sn": 3.03, "La–Rh": 3.07}, "neighbours": {"La1": "12 Rh (3 at 3.07, 3 at 3.15 and 6 at 3.16 Å), 3 Sn at 3.25 Å and 1 La at 3.34 Å", "La2": "12 Rh (3 at 3.15, 6 at 3.17 and 3 at 3.20 Å) and 4 La at 3.34 Å", "La3": "12 Rh (6 at 3.12, 3 at 3.18 and 3 at 3.30 Å), 1 Sn at 3.26 Å and 3 La at 3.34 Å", "Rh1": "6 Rh (3 at 2.64 and 3 at 2.68 Å), 3 Sn at 3.14 Å and 3 La at 3.15 Å [icosahedron]", "Rh2": "6 Rh (3 at 2.71 and 3 at 2.73 Å) and 6 La (3 at 3.15 and 3 at 3.18 Å) [icosahedron]", "Rh3": "6 Rh at 2.64 to 2.73 Å, 4 La (1 at 3.07, 2 at 3.12 and 1 at 3.20 Å) and 2 Sn at 3.18 Å [icosahedron]", "Rh4": "6 Rh (2 at 2.66, 1 at 2.68 and 3 at 2.71 Å), 1 Sn at 3.03 Å and 5 La (2 at 3.16, 2 at 3.17 and 1 at 3.30 Å) [icosahedron]", "Sn": "12 Rh (3 at 3.03, 3 at 3.14 and 6 at 3.18 Å) and 4 La (3 at 3.25 and 1 at 3.26 Å)"}, "lowest_mixture_of_other_formulas": [{"formula": "LaRh3", "space_group": "P6_3/mmc", "share_of_atoms": 0.5, "formation_energy_eV_per_atom": -0.553, "structure_is_from": "the Materials Project"}, {"formula": "LaRh2", "space_group": "Fd-3m", "share_of_atoms": 0.25, "formation_energy_eV_per_atom": -0.731, "structure_is_from": "the Materials Project"}, {"formula": "LaRh3Sn2", "space_group": "P6mm", "share_of_atoms": 0.25, "formation_energy_eV_per_atom": -0.762, "structure_is_by_analogy": true}], "energy_above_that_mixture_meV_per_atom": 71}, "structure": {"cell": {"a": 5.377, "c": 26.345}, "sites": [["La", "3a", 0, 0, 0], ["La", "3a", 0, 0, 0.1268], ["La", "3a", 0, 0, 0.5064], ["Rh", "3a", 0, 0, 0.3137], ["Rh", "3a", 0, 0, 0.8143], ["Rh", "9b", 0.1663, 0.8337, 0.8995], ["Rh", "9b", 0.1682, 0.8318, 0.3961], ["Sn", "3a", 0, 0, 0.6303]], "relaxed_in": "r²SCAN", "before_relaxation": {"source": "a calculated one from the Alexandria database", "space_group": "R3m", "cell": {"a": 5.402, "c": 26.661}, "sites": [["La", "3a", 0, 0, 0], ["La", "3a", 0, 0, 0.1271], ["La", "3a", 0, 0, 0.5061], ["Rh", "3a", 0, 0, 0.3144], ["Rh", "3a", 0, 0, 0.8151], ["Rh", "9b", 0.1666, 0.8334, 0.8996], ["Rh", "9b", 0.1678, 0.8322, 0.3971], ["Sn", "3a", 0, 0, 0.6293]]}}, "notes_on_the_results": {"notes": ["No lower state came from starting with parallel or opposed spins."]}, "run_times": {"relaxation_and_ground_state": ["The learned potential PET-MAD, first guess at the structure, which DFT may not use (12 atoms): 13 s on 4 vCPUs (AMD EPYC).", "r²SCAN single point, 13 runs (12 atoms): from 15 s (196 k-points, light settings) to 38 s (196 k-points, spin-polarised, light settings) on 4 vCPUs (AMD EPYC), summing to 7.0 min.", "r²SCAN single point, 2 runs (12 atoms, 196 k-points, spin-polarised, light settings): 19 s each on 16 vCPUs (AMD EPYC).", "r²SCAN relaxation (12 atoms, 196 k-points, 6 steps): 17 s on 16 vCPUs (Intel Xeon).", "r²SCAN single point with band energies (12 atoms, 242 k-points, bands at 98 k-points): 17 s on 16 vCPUs (AMD EPYC).", "r²SCAN single point with density of states (12 atoms, 108 k-points, 864-point k-mesh for the density of states): 17 s on 16 vCPUs (AMD EPYC).", "r²SCAN+SOC single point with density of states (12 atoms, 108 k-points, 864-point k-mesh for the density of states): 44 s on 16 vCPUs (AMD EPYC).", "Together these used 64 vCPU-minutes."]}}